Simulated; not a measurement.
{"material": "amorphous SiO₂/largely crystalline HfO₂ with an oxide layer of Ti", "family": "dipole layers between amorphous silica and largely crystalline hafnia", "design": {"dopant": "Ti", "codopant": null, "share": 50}, "added_cations_1e14_per_cm2": {"Ti": 7.26}, "method": "Learned potentials made this structure. NEP89 quenched the two films, and PET-MAD relaxed them, and then, with every mass set to 25 u, melted the middle of the stack at 5000 K, held it at 3200 K for 4.5 ps, cooled it to 1400 K in 9 ps and then to 100 K, and relaxed it. r²SCAN at 500 eV (PAW, Γ point, dipole correction) then relaxed it for up to 12 steps, towards 0.12 eV/Å. Atoms tagged 0 stayed where the potentials put them, and those tagged 2 moved as one body. The undoped stacks' and crystalline oxides' values were calculated beforehand in the DFT code, with the same PAW files. A threshold shift is the vacuum step of a blank, which is the same stack with a layer of HfO₂, less this stack's.", "check_against_measurements": "This method missed its check: for six elements, differences between mean shifts were 0.32 V off, where 0.25 was allowed and predicting no change gives 0.44. That supports a large change's direction, and not its size. The other quantities are unchecked. Measured with Ti alone, in other stacks: about +0.25 V for 1 nm of its oxide (Maeng et al., Applied Physics Letters 96, 082905, 2010).", "limits": "There is no silicon channel, gate metal or fixed charge, and the layer was put at the interface by hand. The potentials have no explicit long-range electrostatics. PET-MAD's energies favour large dipoles more than r²SCAN's do, so it probably exaggerates differences between layers. The slab's free faces can set its gap. The melt's height is fixed by an assumed volume for each oxide, which the added thickness mostly repeats.", "note": "This is one small glass. Its step scatters from glass to glass by 0.6 to 1.2 V, depending on the layer, so only the mean of many is a prediction. A state's shares are as the DFT code divides it among the atoms, and another division would give other shares.", "zero_of_the_shifts": "The blank only adds HfO₂ to HfO₂, which should shift nothing, yet its vacuum step lies 0.26 ± 0.05 V from that of the stack with no layer, for an unknown cause. So the zero of these shifts is unsure by about that much, and those from the blank were mostly more negative than the measured ones. This layer's mean shift is negative from the blank and positive from the stack with no layer, so the calculation doesn't show which way it moves a threshold.", "threshold_shift_of_all_cells_V": {"mean": -0.029, "standard_error": 0.062, "cells": 127, "mean_from_the_stack_with_no_layer": 0.234}, "r2SCAN": {"vacuum_step_hafnia_less_silica_eV": -0.998, "slab_gap_eV": 2.967, "highest_filled_state_shares": {"O": 0.95, "Si": 0.0, "Hf": 0.05, "Ti": 0.0}, "lowest_empty_state_shares": {"O": 0.19, "Si": 0.01, "Hf": 0.01, "Ti": 0.79}, "threshold_shift_V": -0.367, "largest_force_left_eV_per_angstrom": 0.103, "dopants": {"Ti": {"effective_coordination_number": 4.19, "oxygen_bond_angstrom": 1.873, "share_of_its_oxygens_on_Si": 0.36, "share_of_its_oxygens_on_Hf": 0.54}}, "Si_O_Si_bridges": 42, "oxygens_on_one_Si": 12, "O_O_bonds": 0}, "structure_from_the_learned_potentials": {"cell_angstrom": [10.5, 10.5, 29.0], "elements": "O O O O O Si Si O Si Si Si Si O O O O O O Si O O O Si O Si Si O Si Si O O O O O O Si O O O O Si O O O O Si Si Si O O O Si Si Si O O O O O O O Si O O O Si O O Si Si O O Hf O O O Hf Hf O O O O Hf O O Hf O O Hf O Hf O O O Hf O O O O O Hf Hf O O O O O O O Hf O O O O O O O Hf Hf Hf Hf O O O O O Hf O O Hf Hf O O Hf Hf O O Hf Hf O Hf Hf O O Ti O O Ti O O O O Ti O O O O O O Ti Ti O Ti Ti O Ti O O", "tags": "000111011101001011000011101100111010001100010100101011000010011110001111122112112121112111222211122221122222211211121122211122222212112112111221111111111111111111111111", "positions_angstrom": [[0.65, 7.372, 8.653], [7.923, 1.244, 8.882], [8.606, 9.774, 5.869], [3.587, 2.237, 15.775], [3.003, 10.335, 10.9], [7.543, 7.086, 10.045], [7.054, 9.508, 6.311], [6.418, 8.104, 10.661], [8.219, 2.811, 9.238], [4.276, 3.569, 12.064], [3.577, 5.791, 7.244], [2.857, 2.034, 14.267], [9.646, 9.429, 8.176], [1.666, 3.479, 5.317], [8.984, 7.807, 10.162], [0.365, 2.667, 7.415], [6.945, 0.688, 14.946], [5.208, 10.11, 12.172], [6.63, 6.561, 7.047], [2.725, 1.775, 6.938], [2.504, 6.864, 6.644], [7.392, 6.573, 8.491], [7.223, 2.272, 15.16], [0.868, 1.388, 11.265], [7.127, 4.332, 11.538], [6.426, 0.661, 8.619], [5.422, 0.384, 9.806], [0.473, 2.915, 10.881], [10.016, 9.482, 6.608], [9.395, 3.806, 5.544], [9.575, 2.93, 10.095], [7.514, 5.797, 10.998], [3.19, 0.703, 13.475], [0.58, 0.2, 6.425], [4.396, 2.127, 11.339], [1.262, 1.297, 7.428], [8.175, 3.65, 7.857], [7.003, 2.709, 5.618], [7.063, 3.336, 10.246], [1.395, 5.949, 10.964], [0.353, 3.848, 6.268], [1.536, 0.612, 8.857], [5.041, 6.431, 7.335], [1.547, 3.555, 9.851], [3.737, 4.37, 6.498], [5.874, 8.562, 12.131], [5.783, 1.675, 5.927], [3.136, 2.977, 5.933], [5.693, 4.287, 12.247], [4.432, 2.27, 5.2], [1.272, 10.038, 15.709], [7.929, 3.869, 6.27], [2.36, 4.941, 10.088], [1.48, 0.164, 10.391], [6.676, 9.743, 7.884], [6.801, 7.912, 6.142], [5.627, 1.62, 7.561], [6.175, 0.134, 5.485], [0.386, 4.754, 15.436], [0.434, 5.36, 6.885], [0.163, 8.031, 6.192], [10.209, 8.481, 9.378], [5.014, 1.065, 18.261], [3.568, 4.605, 11.068], [2.498, 0.444, 17.926], [0.928, 6.899, 7.098], [2.892, 5.455, 8.675], [7.207, 5.324, 6.16], [4.477, 0.563, 11.075], [0.917, 5.472, 12.447], [10.022, 7.437, 16.179], [0.572, 9.337, 10.459], [10.21, 2.578, 18.581], [1.537, 0.093, 21.787], [10.281, 8.198, 23.797], [6.808, 6.488, 20.14], [3.312, 9.206, 13.425], [3.284, 1.509, 22.271], [10.188, 3.991, 20.068], [3.243, 1.459, 20.133], [6.785, 0.14, 23.742], [8.428, 1.483, 18.423], [10.282, 6.758, 22.274], [6.762, 9.148, 19.654], [6.757, 2.783, 16.661], [8.518, 5.215, 19.657], [5.032, 7.872, 21.984], [3.286, 9.257, 20.229], [1.612, 10.116, 19.726], [4.02, 9.275, 15.199], [5.033, 9.346, 23.372], [8.544, 5.344, 21.788], [3.283, 0.14, 23.744], [8.53, 7.87, 21.986], [6.748, 7.9, 17.977], [2.069, 5.729, 13.566], [1.795, 3.286, 18.62], [6.779, 8.198, 23.8], [5.033, 2.624, 21.98], [6.785, 5.389, 23.743], [5.033, 4.095, 23.371], [1.388, 5.129, 19.604], [8.666, 9.107, 18.056], [10.286, 5.389, 23.747], [3.283, 5.391, 23.745], [3.284, 8.2, 23.798], [8.544, 0.092, 21.788], [1.536, 5.343, 21.788], [10.285, 0.138, 23.745], [10.218, 7.826, 18.404], [10.285, 9.193, 19.974], [8.534, 2.621, 21.985], [3.265, 5.867, 19.891], [9.45, 9.87, 14.749], [3.708, 4.961, 15.811], [1.533, 7.871, 21.987], [10.266, 6.54, 20.104], [3.077, 9.132, 16.907], [3.282, 6.76, 22.273], [6.781, 6.76, 22.274], [1.534, 9.345, 23.373], [4.768, 8.852, 17.98], [8.488, 6.543, 18.071], [1.555, 8.607, 18.23], [5.038, 0.097, 21.787], [10.285, 2.948, 23.795], [8.534, 9.344, 23.373], [6.782, 2.95, 23.796], [1.536, 2.621, 21.984], [1.536, 4.094, 23.372], [8.542, 10.341, 19.658], [3.286, 2.949, 23.797], [8.375, 5.229, 15.242], [5.185, 5.315, 19.467], [6.782, 1.511, 22.272], [9.065, 4.135, 17.819], [8.842, 2.464, 14.845], [8.537, 4.095, 23.372], [5.0, 10.118, 19.711], [6.72, 1.105, 20.217], [6.57, 2.33, 18.596], [10.285, 1.508, 22.271], [5.034, 5.345, 21.786], [1.235, 2.064, 14.442], [3.28, 2.048, 18.439], [7.087, 8.677, 13.197], [10.025, 5.946, 13.104], [2.09, 5.708, 15.383], [5.967, 3.158, 14.543], [10.438, 1.19, 20.041], [2.142, 7.473, 15.805], [6.971, 8.483, 16.074], [7.57, 9.485, 14.771], [0.736, 5.891, 17.854], [0.54, 3.829, 12.248], [4.545, 7.803, 12.625], [0.157, 1.606, 16.895], [3.404, 3.314, 13.407], [4.66, 3.551, 18.127], [9.605, 5.545, 16.618], [9.32, 4.418, 13.995], [5.639, 6.231, 17.836], [10.487, 1.065, 15.289], [4.856, 3.556, 16.008], [6.841, 3.976, 19.679], [0.478, 8.598, 14.989], [8.207, 3.895, 12.645], [1.403, 8.576, 13.433]]}, "structure_after_r2SCAN": {"cell_angstrom": [10.5, 10.5, 29.0], "elements": "O O O O O Si Si O Si Si Si Si O O O O O O Si O O O Si O Si Si O Si Si O O O O O O Si O O O O Si O O O O Si Si Si O O O Si Si Si O O O O O O O Si O O O Si O O Si Si O O Hf O O O Hf Hf O O O O Hf O O Hf O O Hf O Hf O O O Hf O O O O O Hf Hf O O O O O O O Hf O O O O O O O Hf Hf Hf Hf O O O O O Hf O O Hf Hf O O Hf Hf O O Hf Hf O Hf Hf O O Ti O O Ti O O O O Ti O O O O O O Ti Ti O Ti Ti O Ti O O", "tags": "000111011101001011000011101100111010001100010100101011000010011110001111122112112121112111222211122221122222211211121122211122222212112112111221111111111111111111111111", "positions_angstrom": [[0.65, 7.372, 8.653], [7.923, 1.244, 8.882], [8.606, 9.774, 5.869], [3.676, 2.022, 15.759], [3.021, 10.297, 10.861], [7.561, 7.047, 10.045], [7.054, 9.508, 6.311], [6.416, 8.053, 10.618], [8.229, 2.807, 9.237], [4.32, 3.488, 12.09], [3.577, 5.791, 7.244], [2.924, 1.874, 14.266], [9.646, 9.429, 8.176], [1.666, 3.479, 5.317], [8.995, 7.781, 10.165], [0.365, 2.667, 7.415], [7.028, 0.464, 14.951], [5.223, 9.986, 12.159], [6.63, 6.561, 7.047], [2.725, 1.775, 6.938], [2.504, 6.864, 6.644], [7.392, 6.573, 8.491], [7.31, 2.053, 15.158], [0.873, 1.342, 11.262], [7.152, 4.296, 11.559], [6.426, 0.661, 8.619], [5.447, 0.354, 9.815], [0.498, 2.868, 10.86], [10.016, 9.482, 6.608], [9.395, 3.806, 5.544], [9.601, 2.915, 10.07], [7.536, 5.766, 11.014], [3.252, 0.542, 13.468], [0.58, 0.2, 6.425], [4.47, 2.037, 11.399], [1.262, 1.297, 7.428], [8.175, 3.65, 7.857], [7.003, 2.709, 5.618], [7.076, 3.329, 10.246], [1.444, 5.871, 10.988], [0.353, 3.848, 6.268], [1.536, 0.612, 8.857], [5.041, 6.431, 7.335], [1.581, 3.503, 9.836], [3.737, 4.37, 6.498], [5.909, 8.453, 12.111], [5.783, 1.675, 5.927], [3.136, 2.977, 5.933], [5.727, 4.229, 12.294], [4.432, 2.27, 5.2], [1.341, 9.828, 15.695], [7.929, 3.869, 6.27], [2.403, 4.882, 10.089], [1.498, 0.135, 10.381], [6.676, 9.743, 7.884], [6.801, 7.912, 6.142], [5.627, 1.62, 7.561], [6.175, 0.134, 5.485], [0.47, 4.553, 15.426], [0.434, 5.36, 6.885], [0.163, 8.031, 6.192], [10.206, 8.473, 9.377], [5.074, 0.805, 18.277], [3.616, 4.491, 11.052], [2.559, 0.195, 17.92], [0.928, 6.899, 7.098], [2.892, 5.455, 8.675], [7.207, 5.324, 6.16], [4.502, 0.482, 11.092], [0.973, 5.374, 12.47], [10.117, 7.197, 16.187], [0.581, 9.314, 10.455], [10.281, 2.306, 18.608], [1.602, -0.233, 21.806], [10.346, 7.872, 23.816], [6.881, 6.193, 20.162], [3.371, 9.046, 13.436], [3.349, 1.184, 22.289], [10.249, 3.703, 20.088], [3.293, 1.148, 20.147], [6.85, -0.186, 23.76], [8.505, 1.231, 18.471], [10.347, 6.432, 22.292], [6.838, 8.862, 19.646], [6.846, 2.506, 16.675], [8.589, 4.954, 19.673], [5.097, 7.547, 22.002], [3.36, 8.957, 20.199], [1.687, 9.839, 19.741], [4.083, 9.078, 15.198], [5.098, 9.02, 23.391], [8.609, 5.019, 21.806], [3.348, -0.185, 23.762], [8.595, 7.545, 22.004], [6.823, 7.66, 17.94], [2.16, 5.564, 13.564], [1.868, 3.012, 18.651], [6.844, 7.873, 23.818], [5.098, 2.298, 21.999], [6.85, 5.063, 23.761], [5.098, 3.77, 23.389], [1.459, 4.846, 19.622], [8.751, 8.868, 18.054], [10.351, 5.064, 23.766], [3.348, 5.065, 23.764], [3.349, 7.875, 23.816], [8.609, -0.233, 21.806], [1.6, 5.017, 21.807], [10.35, -0.187, 23.764], [10.292, 7.574, 18.431], [10.352, 8.904, 20.003], [8.599, 2.296, 22.004], [3.337, 5.579, 19.915], [9.533, 9.648, 14.73], [3.788, 4.733, 15.827], [1.598, 7.545, 22.005], [10.337, 6.252, 20.118], [3.15, 8.893, 16.907], [3.347, 6.435, 22.291], [6.846, 6.434, 22.292], [1.599, 9.02, 23.391], [4.862, 8.617, 17.952], [8.566, 6.296, 18.08], [1.609, 8.376, 18.209], [5.103, -0.229, 21.806], [10.35, 2.623, 23.813], [8.599, 9.019, 23.391], [6.847, 2.624, 23.815], [1.601, 2.296, 22.002], [1.601, 3.769, 23.391], [8.614, 10.062, 19.673], [3.351, 2.623, 23.815], [8.449, 4.997, 15.271], [5.264, 5.051, 19.466], [6.848, 1.186, 22.29], [9.161, 3.889, 17.827], [8.908, 2.266, 14.798], [8.602, 3.769, 23.39], [5.073, 9.833, 19.72], [6.773, 0.813, 20.223], [6.639, 2.06, 18.61], [10.35, 1.182, 22.289], [5.1, 5.02, 21.805], [1.305, 1.896, 14.458], [3.354, 1.773, 18.457], [7.147, 8.544, 13.147], [10.095, 5.835, 13.165], [2.18, 5.487, 15.382], [6.054, 2.95, 14.559], [10.523, 0.896, 20.046], [2.232, 7.239, 15.828], [7.078, 8.235, 16.036], [7.66, 9.272, 14.749], [0.818, 5.629, 17.876], [0.577, 3.745, 12.243], [4.607, 7.665, 12.62], [0.193, 1.371, 16.88], [3.449, 3.18, 13.427], [4.735, 3.294, 18.139], [9.701, 5.298, 16.651], [9.388, 4.254, 13.992], [5.724, 5.979, 17.846], [10.569, 0.84, 15.27], [4.944, 3.331, 16.035], [6.919, 3.709, 19.665], [0.538, 8.37, 14.993], [8.258, 3.819, 12.62], [1.48, 8.358, 13.448]]}, "run_times": ["melt and quench of 2 cells with the learned potential PET-MAD, 64 runs (168 atoms): 2,288 to 5,323 s each on 4 vCPUs (AMD EPYC, Intel Xeon).", "r²SCAN relaxation, 128 runs (168 atoms): 71 to 881 s each on 16 vCPUs (AMD EPYC, Intel Xeon).", "HSE06 single point, 4 runs (168 atoms): 429 to 846 s each on 16 vCPUs (AMD EPYC, Intel Xeon)."]}